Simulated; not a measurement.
{"formula": "Hf5Si3", "space_group": "P6_3/mcm", "property": "relaxed structure and formation energy", "method": {"name": "r²SCAN", "program": "dft", "known_error": "On alloys and other crystals with few anions or none in our tests, it missed measured formation enthalpies by 0.05 eV per atom and volumes by 1.5% on average."}, "notes": ["A learned potential took the relaxation's first steps, and DFT finished it. No distortion of lower symmetry was looked for, except any that an order of spins or orbitals brings, so the crystal may be unstable against one.", "The values with spin–orbit coupling rest on a further run, with no atom moved. All the others leave it out.", "The hull is built from a list of measured and predicted phases of these elements, in the same method. Most of those were relaxed by a learned potential and then loosely by DFT, which in a few left the potential's cell as it was.", "In our tests the cohesive energies of 22 transition metals missed by 0.4 eV per atom on average, and a compound carries its elements' errors in proportion.", "The states at the Fermi level are averaged over about 0.1 eV.", "A label such as Hf1 counts that element's sites, in the structure's order.", "The formation energy is relative to hcp Hf and diamond Si.", "Our list of phases has no other structure of this formula, so none was compared."], "values": {"formation_energy_eV_per_atom": -0.785, "energy_above_hull_meV_per_atom": 38, "cohesive_energy_eV_per_atom": 6.51, "band_gap_eV": 0.0, "states_at_fermi_level_per_eV_per_atom": 0.36, "unenhanced_sommerfeld_coefficient_mJ_per_K2_per_mol_of_atoms": 0.85, "density_g_per_cm3": 11.05, "volume_Å3_per_atom": 18.34, "magnetic_order": "none", "formation_energy_with_spin_orbit_eV_per_atom": -0.788, "band_gap_with_spin_orbit_eV": 0.0, "states_at_fermi_level_with_spin_orbit_per_eV_per_atom": 0.38, "dimensions_of_bonding": 3, "is_polar": false, "nearest_neighbours_Å": {"Hf–Si": 2.7, "Hf–Hf": 2.74}, "neighbours": {"Hf1": "8 Hf (2 at 2.74 and 6 at 3.29 Å) and 6 Si at 2.79 Å", "Hf2": "5 Si (2 at 2.70, 1 at 2.80 and 2 at 2.95 Å) and 10 Hf (4 at 3.29, 4 at 3.39 and 2 at 3.44 Å)", "Si": "9 Hf at 2.70 to 2.95 Å"}, "shortest_distances_of_other_pairs_Å": {"Si–Si": 3.24}, "lowest_mixture_of_other_formulas": [{"formula": "Hf3Si2", "space_group": "P4/mbm", "share_of_atoms": 0.625, "formation_energy_eV_per_atom": -0.843, "structure_is_from": "the Materials Project"}, {"formula": "Hf2Si", "space_group": "I4/mcm", "share_of_atoms": 0.375, "formation_energy_eV_per_atom": -0.789, "structure_is_from": "the Materials Project"}], "energy_above_that_mixture_meV_per_atom": 38}, "measured": ["Measured: density 10.837 g/cm³ (X-ray).", "Measured: density 10.83 g/cm³ (Mn5Si3 type).", "Measured: formation enthalpy -559 kJ/mol (298 K).", "Measured: formation enthalpy -133.5 kcal/mol (298 K)."], "structure": {"cell": {"a": 7.86, "c": 5.485}, "sites": [["Hf", "4d", "1/3", "2/3", 0], ["Hf", "6g", 0.2529, 0, 0.25], ["Si", "6g", 0.6094, 0, 0.25]], "relaxed_in": "r²SCAN", "before_relaxation": {"source": "a calculated one from the Materials Project", "space_group": "P6_3/mcm", "cell": {"a": 7.85, "c": 5.476}, "sites": [["Hf", "4d", "1/3", "2/3", 0], ["Hf", "6g", 0.253, 0, 0.25], ["Si", "6g", 0.6093, 0, 0.25]]}}, "notes_on_the_results": {"notes": ["The relaxed crystal is itself among the listed phases, one from the Materials Project, and the Materials Project or the COD lists a sample in its space group.", "No lower state came from starting with parallel or opposed spins."]}, "run_times": {"relaxation_and_ground_state": ["r²SCAN single point, 11 runs (16 atoms): from 15 s (200 k-points, light settings) to 4.5 min (175 k-points, spin-polarised, light settings) on 4 vCPUs, summing to 21 min.", "r²SCAN single point, 2 runs (32 atoms, spin-polarised, light settings): 2.9 min (126 k-points) and 5.2 min (100 k-points) on 16 vCPUs (Intel Xeon).", "r²SCAN relaxation (16 atoms, 175 k-points, 4 steps): 45 s on 16 vCPUs (Intel Xeon).", "r²SCAN single point with band energies (16 atoms, 175 k-points, bands at 96 k-points): 25 s on 16 vCPUs (AMD EPYC).", "r²SCAN single point with density of states (16 atoms, 96 k-points, 768-point k-mesh for the density of states): 15 s on 16 vCPUs (AMD EPYC).", "r²SCAN+SOC single point with density of states (16 atoms, 96 k-points, 768-point k-mesh for the density of states): 13 s on one H100 GPU.", "Together these used 3.9 vCPU-hours and 13 s of an H100."]}}